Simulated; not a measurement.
{"formula": "BaPtSn2Si", "space_group": "I4mm", "property": "Mössbauer parameters", "of": {"nucleus": "119Sn"}, "method": {"name": "r²SCAN", "program": "dft", "known_error": "In our tests its isomer shifts missed 27 measured ones by 0.12 mm/s on average, and its splittings were typically a quarter off, and too large for tin(II)."}, "notes": ["The parameters are for atoms at rest. Velocities are for the γ ray of 23.87 keV. The splitting has the sign of eQVzz, for the excited level's tabulated quadrupole moment Q of −132 mb (Stone, IAEA, INDC(NDS)-0833, 2021).", "The isomer shift is against CaSnO₃ or SnO₂, from the density at the nucleus by a straight line that is fitted to the measured shifts of 27 sites. How well it ranks similar crystals hasn't been tested.", "Spin–orbit coupling is left out, which can move the gradients at and beside Pt and Sn. In our tests it moved some heavy elements' by next to nothing, and Bi's in Bi₂Se₃ by over half."], "structure": {"cell": {"a": 4.768, "c": 10.749}, "sites": [["Ba", "2a", 0, 0, 0], ["Pt", "2a", 0, 0, 0.3657], ["Sn", "4b", 0, 0.5, 0.2426], ["Si", "2a", 0, 0, 0.5855]], "relaxed_in": "r²SCAN", "starting_structure": "a calculated one from the Open Quantum Materials Database"}, "values": {"sites": {"Sn": {"isomer_shift_mm_per_s": 2.15, "quadrupole_splitting_mm_per_s": -1.5, "Vzz_1e21_V_per_m2": 17.6, "asymmetry": 0.42, "Vzz_axis": "at right angles to c"}}}, "ground_state": {"method": "r²SCAN", "program": "dft", "energy_above_hull_meV_per_atom": 48, "magnetic_order": "none"}, "notes_on_the_results": {"notes": ["By Löwdin's projections, Sn's valence shell holds 1.44 s and 2.55 p electrons, of which the p orbital along the axis of Vzz holds 0.71 electrons, and the two across it 0.92 each on average. These counts move charge from anions to cations, so they compare only between sites with like neighbours, and to about 0.03 electron. In our tests such counts followed large changes of a gradient, but not always those of about 10%. In a few test crystals an s electron was worth about +3.6 mm/s of shift, and a p electron −0.4."]}, "run_times": {"this_property": ["r²SCAN single point with electric field gradients, 2 runs (5 atoms): 23 s (1,600 k-points) and 48 s (3,456 k-points) on 4 vCPUs (AMD EPYC).", "r²SCAN single point (5 atoms, 864 k-points): 19 s on 4 vCPUs (AMD EPYC).", "Together these used 6.0 vCPU-minutes."]}}